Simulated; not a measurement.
{"formula": "Rb2Na2CmO4", "space_group": "C2/m", "property": "Bader charges", "method": {"name": "r²SCAN, with Bader's analysis of the density", "program": "our DFT code", "known_error": "In our tests on over 100 crystals, our DFT code's and VASP's mean charges of an element differed by 0.01 e in the median, and by about 0.3 e at most, in perchlorates, where our DFT code's match a calculation with all the electrons."}, "notes": ["Sites are numbered by element in the order of the structure's list, and are given only where an element's atoms differ by 0.05 e or more.", "A Bader charge is not an oxidation state: in a salt it's usually smaller, and in an alloy it also counts how the atoms share the space.", "Our own script averages the atoms' charges, and gives any maximum of the density on a bond between two like atoms of a non-metal or metalloid to those atoms.", "The values leave out spin–orbit coupling.", "The remaining notes are on the crystal's structure and ground state.", "Nearly all the compounds of Cm from which the hull is built are copies of like elements' compounds, so a missing competing phase is likelier than usual.", "A partly filled 5f shell has several states in r²SCAN, and a calculation can end in one that is up to 0.1 eV per atom above the lowest, with another gap and another ranking of the magnetic orders.", "The ground state's moments on curium are the spins alone, without the orbital moments that spin–orbit coupling brings. The real moments on curium, and their order, may be quite different, or they may vanish.", "r²SCAN puts the filled 5f levels of curium too high and the empty ones too low, so the real gap may be much wider than r²SCAN's, as it was by 1.5 to 2 eV in our tests of three dioxides.", "r²SCAN can choose the wrong magnetic order, or give one to a crystal that really has none."], "structure": {"cell": {"a": 13.098, "b": 3.689, "c": 8.985, "beta": 129.92}, "sites": [["Rb", "4i", 0.1717, 0, 0.7798], ["Na", "4i", 0.3553, 0, 0.6191], ["Cm", "2a", 0, 0, 0], ["O", "4i", 0.1905, 0, 0.2839], ["O", "4i", 0.4372, 0, 0.0971]], "relaxed_in": "r²SCAN", "starting_structure": "a guess, made by putting other elements into another crystal's structure, with its cell estimated from like compounds, by learned potentials and a fit to DFT's volumes"}, "values": {"mean_charges_e": {"Rb": 0.79, "Na": 0.84, "Cm": 2.19, "O": -1.37}, "charges_of_unlike_sites_e": {"O1": -1.31, "O2": -1.42}, "mean_basin_volumes_Å3": {"Rb": 27.7, "Na": 9.4, "Cm": 16.7, "O": 18.3}}, "ground_state": {"method": "r²SCAN", "program": "our DFT code", "energy_above_hull_meV_per_atom": 4, "magnetic_order": "antiferromagnetic"}, "run_times": {"this_property": ["Our DFT code, r²SCAN single point with Bader charges (18 atoms, 144 k-points, spin-polarised): 38 s on 16 vCPUs (Intel Xeon)."]}}